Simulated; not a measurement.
{"formula": "RbBiGeS4", "space_group": "P2_1/c", "property": "electric field gradients and quadrupole couplings", "method": {"name": "r²SCAN+rVV10", "program": "dft", "known_error": "In our tests on 74 crystals, 83 quadrupole couplings of various elements lay typically 10% from the measured ones, and within 25% four times in five, though small ones can be far off."}, "notes": ["The gradients are for atoms at rest. Vzz is the tensor's principal value of largest size. A coupling is the size of eQVzz/h, for the isotope's tabulated quadrupole moment Q (Stone, IAEA, INDC(NDS)-0833, 2021, and for Bi arXiv:2503.19488). A site's number counts its element's sites in the structure's order. The gradients are calculated with harder PAW data than usual, which can change the gradients at elements other than Bi by about a tenth.", "Spin–orbit coupling is left out, which can move the gradients at and beside Bi. In our tests it moved some heavy elements' by next to nothing, and Bi's in Bi₂Se₃ by over half.", "The remaining notes are on the crystal's structure and ground state.", "Without spin–orbit coupling, the gap in r²SCAN+rVV10 of a compound of Pb, Bi or Po can be far wider than the real one, as it is in PbTe and Bi₂Te₃.", "With spin–orbit coupling a gap in r²SCAN+rVV10 is usually too narrow, so it needn't be nearer the real one than the gap without."], "caution": "Some of these results are doubtful; see the notes after them.", "structure": {"cell": {"a": 6.57, "b": 6.784, "c": 17.804, "beta": 108.32}, "sites": [["Rb", "4e", 0.225, 0.2505, 0.466], ["Bi", "4e", 0.2626, 0.2052, 0.2205], ["Ge", "4e", 0.2936, 0.7306, 0.8413], ["S", "4e", 0.0859, 0.7527, 0.4167], ["S", "4e", 0.0858, 0.6734, 0.7174], ["S", "4e", 0.4735, 0.5124, 0.1355], ["S", "4e", 0.5025, 0.0037, 0.1445]], "relaxed_in": "r²SCAN+rVV10", "starting_structure": "a measured one from the Crystallography Open Database"}, "values": {"sites": {"Rb": {"Vzz_1e21_V_per_m2": 2.25, "asymmetry": 0.27, "isotope": "87Rb", "quadrupole_coupling_size_MHz": 7.25, "highest_NQR_line_MHz": 3.67}, "Bi": {"Vzz_1e21_V_per_m2": 10.5, "asymmetry": 0.1, "Vzz_axis": "at 78° to its shortest bond (to S)", "isotope": "209Bi", "quadrupole_coupling_size_MHz": 107, "highest_NQR_line_MHz": 17.8}, "Ge": {"Vzz_1e21_V_per_m2": 2.84, "asymmetry": 0.87, "isotope": "73Ge", "quadrupole_coupling_size_MHz": 13.5, "highest_NQR_line_MHz": 2.1}, "S1": {"Vzz_1e21_V_per_m2": -12.2, "asymmetry": 0.98, "isotope": "33S", "quadrupole_coupling_size_MHz": 20.5, "highest_NQR_line_MHz": 11.8}, "S2": {"Vzz_1e21_V_per_m2": -10.1, "asymmetry": 0.83, "isotope": "33S", "quadrupole_coupling_size_MHz": 16.9, "highest_NQR_line_MHz": 9.39}, "S3": {"Vzz_1e21_V_per_m2": 10.6, "asymmetry": 0.18, "isotope": "33S", "quadrupole_coupling_size_MHz": 17.8, "highest_NQR_line_MHz": 8.94}, "S4": {"Vzz_1e21_V_per_m2": 10.0, "asymmetry": 0.84, "isotope": "33S", "quadrupole_coupling_size_MHz": 16.8, "highest_NQR_line_MHz": 9.32}}}, "ground_state": {"method": "r²SCAN+rVV10", "program": "dft", "energy_above_hull_meV_per_atom": 0, "magnetic_order": "none"}, "notes_on_the_results": {"notes": ["Among the atoms of Bi, Vzz lies along 2 different directions.", "By Löwdin's projections, Bi's p orbital along the axis of Vzz holds 0.68 electrons, and the two across it 0.70 each on average. These counts move charge from anions to cations, so they compare only between sites with like neighbours, and to about 0.03 electron. In our tests an imbalance of under 0.2 electron followed the gradient poorly.", "Where the asymmetry is near 1, Vzz's sign and axis say little."]}, "run_times": {"this_property": ["r²SCAN+rVV10 single point with electric field gradients (28 atoms, 60 k-points, 800 eV cutoff): 45 s on 16 vCPUs (AMD EPYC).", "r²SCAN+rVV10 single point (28 atoms, 60 k-points): 26 s on 16 vCPUs (AMD EPYC).", "Together these used 19 vCPU-minutes."]}}